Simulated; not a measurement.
{"material": "amorphous SiO₂/largely crystalline HfO₂ with an oxide layer of 50% Bi and 50% Ge", "family": "dipole layers between amorphous silica and largely crystalline hafnia", "design": {"dopant": "Ge", "codopant": "Bi", "share": 50}, "added_cations_1e14_per_cm2": {"Bi": 3.63, "Ge": 3.63}, "method": "Learned potentials made this structure. NEP89 quenched the two films, and PET-MAD relaxed them, and then, with every mass set to 25 u, melted the middle of the stack at 5000 K, held it at 3200 K for 4.5 ps, cooled it to 1400 K in 9 ps and then to 100 K, and relaxed it. r²SCAN at 500 eV (PAW, Γ point, dipole correction) then relaxed it for up to 12 steps, towards 0.12 eV/Å. Atoms tagged 0 stayed where the potentials put them, and those tagged 2 moved as one body. The undoped stacks' and crystalline oxides' values were calculated beforehand in the DFT code, with the same PAW files. A threshold shift is the vacuum step of a blank, which is the same stack with a layer of HfO₂, less this stack's.", "check_against_measurements": "This method missed its check: for six elements, differences between mean shifts were 0.32 V off, where 0.25 was allowed and predicting no change gives 0.44. That supports a large change's direction, and not its size. The other quantities are unchecked. No measured shift was compared for Bi. No measured shift was compared for Ge.", "limits": "There is no silicon channel, gate metal or fixed charge, and the layer was put at the interface by hand. The potentials have no explicit long-range electrostatics. PET-MAD's energies favour large dipoles more than r²SCAN's do, so it probably exaggerates differences between layers. The slab's free faces can set its gap. The melt's height is fixed by an assumed volume for each oxide, which the added thickness mostly repeats.", "note": "This is one small glass. Its step scatters from glass to glass by 0.6 to 1.2 V, depending on the layer, so only the mean of many is a prediction. A state's shares are as the DFT code divides it among the atoms, and another division would give other shares.", "zero_of_the_shifts": "The blank only adds HfO₂ to HfO₂, which should shift nothing, yet its vacuum step lies 0.26 ± 0.05 V from that of the stack with no layer, for an unknown cause. So the zero of these shifts is unsure by about that much, and those from the blank were mostly more negative than the measured ones.", "threshold_shift_of_all_cells_V": {"mean": -0.493, "standard_error": 0.067, "cells": 128, "mean_from_the_stack_with_no_layer": -0.228}, "r2SCAN": {"vacuum_step_hafnia_less_silica_eV": -1.073, "slab_gap_eV": 3.117, "highest_filled_state_shares": {"O": 0.95, "Si": 0.01, "Hf": 0.03, "Bi": 0.01, "Ge": 0.0}, "lowest_empty_state_shares": {"O": 0.4, "Si": 0.01, "Hf": 0.01, "Bi": 0.56, "Ge": 0.02}, "threshold_shift_V": -0.768, "largest_force_left_eV_per_angstrom": 0.089, "dopants": {"Bi": {"effective_coordination_number": 3.37, "oxygen_bond_angstrom": 2.158, "share_of_its_oxygens_on_Si": 0.31, "share_of_its_oxygens_on_Hf": 0.54}, "Ge": {"effective_coordination_number": 4.64, "oxygen_bond_angstrom": 1.823, "share_of_its_oxygens_on_Si": 0.17, "share_of_its_oxygens_on_Hf": 0.72}}, "Si_O_Si_bridges": 44, "oxygens_on_one_Si": 8, "O_O_bonds": 0}, "structure_from_the_learned_potentials": {"cell_angstrom": [10.5, 10.5, 30.0], "elements": "O Si O Si O O Si Si O Si O Si O O O O Si O O O O Si Si O O O Si O O O O O Si O O O O Si O O O O Si O O Si Si Si O O O Si O O Si O O O O O O Si Si O O O O O Si Si Si Si O Hf O O Hf O O O Hf Hf O O O Hf O Hf O Hf O O Hf O O O O Hf O O O O O Hf Hf O O Hf Hf O O Hf Hf O Hf O O Hf O O O O O O O O Hf O Hf O Hf O O O O O O Hf O O O Hf Hf Hf O O Bi Bi O O O O Ge O Ge O O O Ge Bi O O Ge O O Bi", "tags": "0011100001111100010101111001100101010111011010111111001101100000000000111122222221121211112122221211111121212222222221211112222111221212111121111111111111111111111111", "positions_angstrom": [[10.264, 2.8, 5.669], [2.263, 7.018, 7.214], [5.185, 4.941, 12.481], [7.785, 2.119, 11.084], [3.611, 7.544, 11.228], [3.798, 2.827, 8.458], [10.419, 5.594, 7.709], [8.931, 3.667, 6.178], [3.517, 6.931, 6.21], [6.485, 4.883, 11.48], [4.83, 1.207, 10.377], [3.709, 2.257, 9.958], [0.823, 3.249, 11.335], [5.648, 9.154, 10.795], [2.628, 7.058, 8.794], [5.298, 7.05, 8.034], [6.586, 6.3, 8.626], [9.128, 7.348, 13.55], [7.691, 7.498, 8.692], [9.135, 6.817, 10.898], [1.378, 5.684, 7.03], [8.847, 7.597, 15.155], [4.677, 8.543, 11.949], [9.043, 2.549, 10.148], [0.186, 0.486, 11.047], [4.754, 1.205, 6.517], [3.985, 2.627, 6.854], [7.298, 0.721, 10.451], [4.088, 2.811, 13.577], [5.816, 10.239, 8.488], [1.142, 0.468, 6.299], [5.516, 7.842, 13.14], [9.658, 3.0, 8.739], [4.045, 9.829, 12.773], [2.437, 2.69, 6.306], [2.434, 4.665, 12.899], [10.167, 6.987, 8.485], [9.067, 6.243, 12.395], [3.737, 3.526, 10.951], [0.726, 0.025, 16.707], [7.506, 3.908, 5.392], [1.243, 8.458, 10.754], [5.898, 0.051, 10.048], [3.308, 9.922, 7.609], [8.078, 1.849, 12.647], [5.055, 7.336, 6.447], [0.36, 9.67, 10.117], [9.072, 7.608, 9.504], [6.318, 5.773, 10.142], [7.694, 5.389, 12.419], [9.358, 9.15, 9.826], [1.158, 4.75, 11.861], [1.452, 8.335, 6.705], [1.031, 9.946, 8.706], [2.276, 7.257, 10.364], [2.337, 1.473, 10.23], [5.306, 8.948, 6.223], [1.587, 5.84, 10.766], [10.339, 5.245, 12.657], [5.923, 6.235, 5.581], [10.247, 4.506, 8.891], [1.723, 9.815, 7.284], [6.281, 4.722, 6.153], [6.855, 5.044, 7.642], [4.933, 3.802, 6.225], [8.547, 2.899, 7.561], [9.44, 5.187, 6.488], [0.447, 2.175, 8.154], [0.943, 2.064, 6.584], [4.836, 10.209, 7.182], [3.872, 4.002, 12.486], [1.238, 1.671, 11.386], [0.742, 6.834, 19.121], [9.244, 0.263, 16.666], [0.593, 6.441, 24.545], [0.588, 8.883, 24.607], [9.342, 2.495, 24.184], [2.338, 6.49, 22.586], [4.088, 6.44, 24.543], [2.34, 1.242, 22.602], [2.339, 7.736, 24.175], [2.485, 0.796, 17.048], [0.596, 5.353, 21.084], [9.339, 9.215, 22.793], [9.868, 6.651, 16.03], [5.842, 2.495, 24.184], [4.029, 0.008, 20.96], [6.061, 1.679, 20.538], [4.081, 2.505, 20.205], [2.327, 6.121, 20.396], [5.836, 6.494, 22.586], [9.69, 4.581, 19.064], [0.592, 5.077, 23.068], [2.34, 3.96, 22.787], [7.59, 8.883, 24.608], [0.59, 3.639, 24.603], [7.635, 3.751, 14.718], [9.339, 7.738, 24.177], [0.48, 2.58, 20.216], [1.976, 2.2, 18.414], [1.066, 4.707, 17.063], [5.872, 0.285, 19.15], [7.756, 1.884, 17.1], [9.419, 6.173, 20.285], [4.09, 10.329, 23.084], [3.464, 7.579, 19.658], [9.342, 6.49, 22.59], [9.503, 1.202, 20.523], [7.591, 10.331, 23.087], [5.841, 3.965, 22.789], [7.591, 1.197, 24.561], [2.34, 2.492, 24.185], [0.59, 10.329, 23.085], [9.344, 3.961, 22.785], [7.593, 5.077, 23.066], [0.593, 1.196, 24.561], [4.088, 8.881, 24.605], [5.908, 1.112, 17.216], [4.091, 1.195, 24.56], [2.442, 10.336, 18.943], [4.112, 5.323, 21.041], [7.488, 5.467, 20.725], [0.648, 0.1, 21.012], [5.841, 9.219, 22.797], [7.593, 3.64, 24.599], [5.84, 1.246, 22.602], [5.839, 7.737, 24.175], [4.324, 10.098, 17.286], [7.618, 9.374, 19.173], [7.93, 2.551, 20.316], [4.09, 5.076, 23.068], [2.339, 9.215, 22.794], [8.729, 7.809, 19.479], [9.341, 1.242, 22.604], [10.032, 2.732, 17.477], [7.588, 6.442, 24.539], [9.276, 1.545, 15.018], [2.242, 1.258, 20.363], [5.002, 5.142, 18.633], [7.622, 0.044, 20.954], [4.089, 3.638, 24.601], [8.088, 3.421, 18.355], [4.209, 9.384, 19.268], [5.674, 6.241, 20.197], [6.064, 2.791, 18.731], [7.507, 4.926, 17.315], [6.388, 5.234, 15.636], [5.109, 9.494, 14.565], [7.285, 9.89, 17.27], [9.078, 9.143, 15.493], [9.231, 0.198, 18.813], [5.964, 8.142, 19.572], [0.802, 3.611, 18.63], [7.327, 7.072, 15.421], [4.203, 3.536, 18.704], [6.718, 3.348, 11.003], [4.197, 2.43, 17.228], [6.339, 1.073, 14.995], [7.703, 2.042, 14.355], [1.15, 6.832, 17.094], [3.402, 0.482, 15.122], [1.703, 1.379, 12.897], [2.783, 1.788, 14.172], [1.803, 2.42, 15.505], [2.45, 4.472, 19.168], [10.459, 3.544, 15.513]]}, "structure_after_r2SCAN": {"cell_angstrom": [10.5, 10.5, 30.0], "elements": "O Si O Si O O Si Si O Si O Si O O O O Si O O O O Si Si O O O Si O O O O O Si O O O O Si O O O O Si O O Si Si Si O O O Si O O Si O O O O O O Si Si O O O O O Si Si Si Si O Hf O O Hf O O O Hf Hf O O O Hf O Hf O Hf O O Hf O O O O Hf O O O O O Hf Hf O O Hf Hf O O Hf Hf O Hf O O Hf O O O O O O O O Hf O Hf O Hf O O O O O O Hf O O O Hf Hf Hf O O Bi Bi O O O O Ge O Ge O O O Ge Bi O O Ge O O Bi", "tags": "0011100001111100010101111001100101010111011010111111001101100000000000111122222221121211112122221211111121212222222221211112222111221212111121111111111111111111111111", "positions_angstrom": [[10.264, 2.8, 5.669], [2.263, 7.018, 7.214], [5.227, 4.915, 12.478], [7.849, 2.097, 11.1], [3.679, 7.523, 11.213], [3.798, 2.827, 8.458], [10.419, 5.594, 7.709], [8.931, 3.667, 6.178], [3.517, 6.931, 6.21], [6.537, 4.868, 11.496], [4.864, 1.189, 10.393], [3.742, 2.231, 9.95], [0.904, 3.167, 11.387], [5.734, 9.123, 10.763], [2.628, 7.058, 8.794], [5.298, 7.05, 8.034], [6.586, 6.3, 8.626], [9.288, 7.296, 13.505], [7.691, 7.498, 8.692], [9.158, 6.741, 10.87], [1.378, 5.684, 7.03], [9.147, 7.45, 15.136], [4.798, 8.472, 11.92], [9.094, 2.532, 10.153], [0.25, 0.43, 11.078], [4.754, 1.205, 6.517], [3.985, 2.627, 6.854], [7.332, 0.719, 10.451], [4.242, 2.711, 13.509], [5.816, 10.239, 8.488], [1.142, 0.468, 6.299], [5.677, 7.727, 13.054], [9.658, 3.0, 8.739], [4.23, 9.752, 12.792], [2.437, 2.69, 6.306], [2.504, 4.576, 12.942], [10.167, 6.987, 8.485], [9.14, 6.178, 12.372], [3.764, 3.499, 10.943], [1.094, -0.16, 16.68], [7.506, 3.908, 5.392], [1.287, 8.411, 10.752], [5.937, 0.042, 10.046], [3.308, 9.922, 7.609], [8.236, 1.799, 12.631], [5.055, 7.336, 6.447], [0.397, 9.626, 10.128], [9.074, 7.586, 9.511], [6.353, 5.746, 10.144], [7.746, 5.359, 12.447], [9.386, 9.113, 9.873], [1.242, 4.678, 11.878], [1.452, 8.335, 6.705], [1.031, 9.946, 8.706], [2.33, 7.216, 10.377], [2.379, 1.425, 10.195], [5.306, 8.948, 6.223], [1.689, 5.781, 10.797], [10.395, 5.162, 12.62], [5.923, 6.235, 5.581], [10.247, 4.506, 8.891], [1.723, 9.815, 7.284], [6.281, 4.722, 6.153], [6.855, 5.044, 7.642], [4.933, 3.802, 6.225], [8.547, 2.899, 7.561], [9.44, 5.187, 6.488], [0.447, 2.175, 8.154], [0.943, 2.064, 6.584], [4.836, 10.209, 7.182], [3.948, 3.939, 12.483], [1.328, 1.592, 11.398], [1.142, 6.674, 19.06], [9.612, 0.122, 16.63], [1.0, 6.281, 24.507], [0.995, 8.722, 24.568], [9.749, 2.335, 24.146], [2.746, 6.33, 22.548], [4.495, 6.28, 24.505], [2.747, 1.082, 22.564], [2.746, 7.576, 24.137], [2.835, 0.633, 17.02], [1.006, 5.213, 21.043], [9.746, 9.055, 22.755], [10.204, 6.436, 15.898], [6.248, 2.334, 24.146], [4.454, -0.154, 20.919], [6.436, 1.508, 20.507], [4.46, 2.346, 20.176], [2.734, 5.96, 20.346], [6.243, 6.334, 22.547], [10.091, 4.41, 19.049], [0.999, 4.917, 23.03], [2.746, 3.8, 22.749], [7.997, 8.723, 24.57], [0.997, 3.479, 24.565], [7.929, 3.634, 14.766], [9.746, 7.578, 24.138], [0.864, 2.414, 20.196], [2.319, 2.021, 18.379], [1.432, 4.559, 17.016], [6.268, 0.135, 19.101], [8.11, 1.747, 17.082], [9.826, 6.026, 20.247], [4.497, 10.169, 23.046], [3.879, 7.436, 19.665], [9.749, 6.33, 22.551], [9.897, 1.028, 20.49], [7.998, 10.17, 23.048], [6.248, 3.805, 22.751], [7.998, 1.037, 24.523], [2.747, 2.332, 24.146], [0.997, 10.169, 23.047], [9.75, 3.8, 22.747], [8.0, 4.917, 23.028], [1.0, 1.035, 24.523], [4.495, 8.721, 24.566], [6.27, 0.977, 17.184], [4.498, 1.035, 24.522], [2.853, 10.183, 18.912], [4.517, 5.156, 20.995], [7.884, 5.318, 20.664], [1.047, -0.068, 20.973], [6.248, 9.059, 22.759], [8.0, 3.48, 24.561], [6.247, 1.086, 22.564], [6.246, 7.577, 24.137], [4.704, 9.937, 17.221], [8.014, 9.217, 19.118], [8.32, 2.369, 20.284], [4.496, 4.916, 23.03], [2.746, 9.055, 22.755], [9.145, 7.669, 19.439], [9.748, 1.081, 22.565], [10.386, 2.585, 17.438], [7.995, 6.282, 24.501], [9.569, 1.395, 14.964], [2.63, 1.09, 20.326], [5.387, 5.013, 18.585], [8.022, -0.138, 20.915], [4.496, 3.478, 24.562], [8.468, 3.268, 18.353], [4.62, 9.229, 19.221], [6.07, 6.106, 20.165], [6.437, 2.666, 18.729], [7.917, 4.816, 17.349], [6.71, 5.106, 15.733], [5.395, 9.384, 14.52], [7.662, 9.747, 17.218], [9.478, 8.963, 15.52], [9.617, 0.049, 18.764], [6.369, 7.992, 19.509], [1.186, 3.449, 18.595], [7.626, 6.952, 15.465], [4.59, 3.402, 18.687], [6.782, 3.324, 11.048], [4.563, 2.294, 17.217], [6.634, 0.943, 14.982], [7.988, 1.932, 14.36], [1.464, 6.676, 17.01], [3.704, 0.363, 15.081], [1.881, 1.252, 12.873], [3.004, 1.626, 14.123], [2.087, 2.268, 15.49], [2.847, 4.304, 19.115], [10.768, 3.424, 15.489]]}, "run_times": ["melt and quench of 2 cells with the learned potential PET-MAD, 64 runs (166 atoms): 2,166 to 7,622 s each on 4 vCPUs (AMD EPYC, Intel Xeon).", "r²SCAN relaxation, 128 runs (166 atoms): 136 to 1,329 s each on 16 vCPUs (AMD EPYC, Intel Xeon).", "HSE06 single point, 4 runs (166 atoms): 404 to 640 s each on 16 vCPUs (AMD EPYC, Intel Xeon)."]}